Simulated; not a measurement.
{"formula": "Sc5Sb2", "space_group": "Cmcm", "property": "orbital make-up of the electronic states", "method": {"name": "r²SCAN, with Löwdin's projections of the states", "program": "our DFT code", "known_error": "In our tests on 61 crystals, our DFT code and VASP agreed within 0.05 eV on a centre and 1 point on a share nine times in ten, but another choice of orbitals often changes a share by 10 to 60% of itself, and typically moves a centre by 0.1 eV, or by 0.3 for an early metal's d and 0.7 for a metal's p."}, "notes": ["Our DFT code projects the states on free atoms' orbitals, made orthogonal by Löwdin's method, and our own script averages over energy, so counts and shares are approximate.", "A shell's centre is the mean energy of the middle 80% of its filled states, over all its element's atoms, and its marks are the means around their 10% and 90% points. Its count includes its share of the bonds, so a formally empty shell has one too.", "Energies are from the Fermi level, and states are counted down to −17 eV. A shell may have gaps between its marks, so its centre is a mean and needn't be a level. Weight in a distant band can pull a mark far out, and the centre too.", "Densities of states are of both spins, and are converged to about 5%, except beside narrow peaks and in dips. Those at the Fermi level are averaged over about 0.1 eV, so beside a steep edge they take in its tail.", "The rest of the states lies in shells that aren't named, such as most elements' outer s, or in no orbital, as between the atoms. Most metals' empty p shells aren't projected on, so their neighbours' counts and shares take in part of that weight.", "The d shell of Sc is wide enough to take in part of the neighbours' states, so its weight in the filled states and at the Fermi level can be too high.", "These states are calculated without spin–orbit coupling, which would split Sb 5p."], "caution": "The crystal's structure or ground state is in some doubt; see the notes after the results.", "values": {"filled_shells": {"Sc 3d": {"electrons_per_atom": 1.9, "centre_eV": -1.37, "lower_mark_eV": -4.3, "upper_mark_eV": -0.2}, "Sb 5s": {"electrons_per_atom": 1.6, "centre_eV": -10.08, "lower_mark_eV": -10.6, "upper_mark_eV": -8.6}, "Sb 5p": {"electrons_per_atom": 4.1, "centre_eV": -3.34, "lower_mark_eV": -4.7, "upper_mark_eV": -2.0}}, "states_at_the_fermi_level_per_eV_per_atom": 0.89, "mean_states_per_eV_per_atom_in_ranges_from_the_fermi_level": {"−1.5 to 0 eV": 0.73, "−0.3 to 0 eV": 0.9, "0 to 0.3 eV": 0.9, "0 to 1.5 eV": 1.05}, "shares_at_the_fermi_level_percent": {"Sc 3d": 89, "Sb 5p": 2, "the rest": 9}, "states_at_the_fermi_level_per_eV_per_atom_of_its_element": {"Sc 3d": 1.11, "Sb 5s": 0.005, "Sb 5p": 0.062}}, "structure": {"cell": {"a": 4.254, "b": 36.491, "c": 4.233}, "sites": [["Sc", "4c", 0, 0.0343, 0.25], ["Sc", "4c", 0, 0.2499, 0.25], ["Sc", "4c", 0, 0.4645, 0.25], ["Sc", "4c", 0, 0.6099, 0.25], ["Sc", "4c", 0, 0.8238, 0.25], ["Sb", "4c", 0, 0.6901, 0.25], ["Sb", "4c", 0, 0.9046, 0.25]], "relaxed_in": "r²SCAN", "starting_structure": "a calculated one from the Alexandria database"}, "ground_state": {"method": "r²SCAN", "program": "our DFT code", "energy_above_hull_meV_per_atom": 22, "magnetic_order": "ferrimagnetic", "kind_of_order_is_decided_in_this_method": false}, "notes_on_the_results": {"notes": ["Within 1.5 eV of the Fermi level the density of states, per eV and atom and averaged over about 0.1 eV, is highest (1.23) at +0.90 eV. Within 1.5 eV of the Fermi level it is lowest (0.29) at the lower end of that range.", "The remaining notes are on the crystal's structure and ground state.", "The magnetic order is undecided, since the lowest states are too close to rank with confidence. DFT often gives a metal weak moments that the real one lacks, so this one's may not be real."]}, "run_times": {"this_property": ["Our DFT code, r²SCAN single point with density of states (14 atoms, 9×9×9 k-mesh, 16×16×16 k-mesh for the density of states, spin-polarised): 4.9 min on 16 vCPUs (AMD EPYC)."]}}